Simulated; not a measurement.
{"series": "Guests put into the same voids of amorphous MoN, in which only the guest changes", "guest": "Li", "host": "amorphous MoN", "what": "One extra Li atom, put in turn into each cell's roomiest void and the roomiest that lies 4.5 Å or more from that, and the lowest way that was found out of the place in which it comes to rest. That can be the site of a host atom, which it has pushed away. These are single hops, often uphill or with neighbours moving too, and not a path across the film.", "method": "Plane-wave PAW DFT in our DFT code, in neutral cells at the host's own lattice, with a Gaussian smearing of 0.1 eV and no vibrational terms. r²SCAN relaxed the atoms to about 0.025 eV/Å, and ran climbing-image elastic bands to 0.06, at the one k-point (¼, ¼, ¼) and without the program's default test that a top has only one unstable direction. Its energies are single points with a search for lower electronic states, on a shifted 2×2×2 mesh, with a smooth cutoff centred on 510 eV, and are extrapolated to no smearing. PBEsol and RPBE have the same structures, scaled to the host's volume in that functional, with no relaxation or search of their own, so a very low barrier can come out negative. They start from r²SCAN's state, or for a foreign guest from V to Ni afresh, with a moment on it.", "search": "The learned potential PET-MAD-S 1.6 let the guest fall, up to six times, to any lower state that it found within 2 Å or behind a barrier under 0.3 eV. It then pulled it in up to 16 directions until it rested in a well 2 Å or more away, and relaxed up to six of those paths. r²SCAN ran up to four of the lowest. From r²SCAN's start, another learned potential then made bands to up to 32 points around the guest, and r²SCAN ran up to three of the lowest. Where r²SCAN met a lower start, both searches proposed again from there, for up to six rounds in all. r²SCAN's lowest band from the last start that moves the guest 1.8 Å or more is given, with any that ends in a well preferred.", "definitions": "The solution energy is the cell's with the guest, less the host's and that of an atom of the guest's element. Where the host relaxed to a lower state once the guest was taken out, that state is the reference (host_settled_by_eV). The barrier is the path's top over its start, and the top over the element is the sum of those two. Any settling of the glass along the path counts in its top and end. An element's reference is its crystal, relaxed in each functional: body-centred cubic Li. A rate is (kT/h) exp(−barrier/kT), with that prefactor assumed, for a guest that is already at the start. It ignores the hop back, and so is no rate of diffusion. Neighbours lie within 0.45 Å of the sum of the two covalent radii. Charges and volumes are Bader's, and are null where the program warned of unstable basins at or beside the guest, and for Be, whose charges proved erratic. Moments are Hirshfeld's, and in a host that is otherwise no magnet a small one on the cell alone may be an artefact. atoms_near lists those within 3.6 Å of the guest, by their x, y and z from it in Å. band is at the one k-point, and gives each image's distance of the guest from its start in Å, and its energy in eV. Of the other bands, an unfinished one was usually stopped as too high, so its top is no saddle, and one to no well ends under 0.05 eV below its top. band's_warnings are the program's own codes. estimated_change_at_a_relaxed_volume_eV comes from the pressures and the bulk modulus, and isn't included in any value.", "lab_check": "This missed its check. It rests on three loose measurements of Cu's activation energy, with a mark of 25% on average. The last probably includes the energy of solution, and our mean top over the element is 58% under it. We found no value that we could use for amorphous Ta–N, Ta–Si–N, Ti–Si–N, W–N or a carbide. In 32 scored cases in metallic glasses the same barrier was on average 53% off, and too low in all. So these single hops' barriers and rates shouldn't be taken for those of long-range diffusion. No solution energy was checked.", "known_errors": "Sites differ, so in nitrides and carbides a case's mean solution energy has a standard error of about 0.24 eV (34% of its typical size), and its mean barrier one of 0.23 eV (18%). In other hosts those are 0.16 eV (26%) and 0.18 eV (16%). A missed path leaves a barrier too high, and a missed site leaves a solution energy too high and usually its barrier too low. A settling of the glass that no run exposed counts as binding, and leaves a solution energy too low. The later rounds of the search lowered the first round's top by over 0.1 eV in 161 of 791 voids. In 5% of hops the motion across the top is chiefly the host's, so the barrier of the guest's own step may differ. In 15 cases, a search twice as hard from another seed moved 90 solution energies by a mean of 0.24 eV (31% of their mean size): 22 down and 14 up by over 0.1 eV, and at worst by 2.0. It moved 88 barriers by a mean of 0.29 eV (22% of their mean size): 22 down and 24 up by over 0.1 eV, and at worst by 2.5. It moved those 15 cases' mean barriers by a mean of 0.16 eV (12% of their mean size). Going from the one k-point to the mesh moved 1309 barriers of voids and vacancies by a mean of 0.05 eV (5% of their mean size), and a 3×3×3 mesh then moved 16 voids' barriers by a mean of 0.02 eV (1% of their mean size). VASP's r²SCAN, on the same structures, differed from 23 barriers by a mean of 0.005 eV (0.5% of their mean size). The test of a top's order left 13 voids' barriers unchanged, 12 of them in metallic glasses. Three more, in trial cells of nitrides, gave no comparison, as the repeat found a lower start. No larger cell was tried.", "the_host": {"cells": "3 periodic cells with no surface, chosen from four or five for a low energy and no strong Bragg peak, though so small a cell can be partly ordered or demixed. Learned potentials quenched them from the melt (NEP89, under 1 GPa, at about 400 K/ps; PET-MAD-S 1.6 at about 200 K/ps), with springs to keep hot anions from pairing. The learned PET-MAD-S 1.6 annealed each briefly and kept whichever of 430 or more local disturbances, swaps of unlike atoms among them, lowered it, and r²SCAN relaxed it to about zero stress. Such a glass can still settle further, and a deposited film can be more porous, less pure or crystalline.", "atoms_in_a_cell": {"Mo": 56, "N": 56}, "in_r²SCAN_without_spin": {"density_g_cm3": 7.95, "one_cell's_rough_bulk_modulus_GPa": 240, "states_at_the_Fermi_level_per_eV_and_atom": 0.39, "mean_Bader_charges_e": {"Mo": 1.4, "N": -1.4}}}, "over_the_voids": {"solution_energy_eV": {"count": 6, "mean": {"r²SCAN": -0.93, "PBEsol": -1.01, "RPBE": -0.73}, "r²SCAN's_range": [-1.33, -0.62], "r²SCAN's_standard_error": 0.12, "methods'_agreement_beyond_0.05_eV": {"on_each_member's_sign": {"agree": 6, "disagree": 0}, "on_each_pair's_order": {"agree": 14, "disagree": 0, "too_close_to_tell": 1}}}, "barrier_eV": {"count": 6, "mean": {"r²SCAN": 1.02, "PBEsol": 1.02}, "r²SCAN's_range": [0.38, 1.91], "r²SCAN's_standard_error": 0.25, "methods'_agreement_beyond_0.05_eV": {"on_each_member's_sign": {"agree": 6, "disagree": 0}, "on_each_pair's_order": {"agree": 12, "disagree": 0, "too_close_to_tell": 3}}}, "top_over_the_element_eV": {"count": 6, "mean": {"r²SCAN": 0.09, "PBEsol": 0.01, "RPBE": 0.15}, "r²SCAN's_range": [-0.83, 0.59], "r²SCAN's_standard_error": 0.24, "methods'_agreement_beyond_0.05_eV": {"on_each_member's_sign": {"agree": 5, "disagree": 1}, "on_each_pair's_order": {"agree": 13, "disagree": 1, "too_close_to_tell": 1}}}}, "voids": [{"cell": 1, "solution_energy_eV": {"r²SCAN": -1.33, "PBEsol": -1.36, "RPBE": -1.04}, "barrier_eV": {"r²SCAN": 1.91, "PBEsol": 2.2, "RPBE": 1.77}, "top_over_the_element_eV": {"r²SCAN": 0.58, "PBEsol": 0.84, "RPBE": 0.73}, "end_over_start_eV": {"r²SCAN": 0.73, "PBEsol": 0.74, "RPBE": 0.63}, "log10_of_the_hop's_rate_per_s": {"100 °C": {"r²SCAN": -12.9, "PBEsol": -16.8, "RPBE": -11.0, "spread": 5.8}, "400 °C": {"r²SCAN": -1.2, "PBEsol": -3.3, "RPBE": -0.1, "spread": 3.2}}, "in_r²SCAN": {"start's_distance_from_the_void_Å": 0.4, "at_the_start": {"neighbours": {"Mo": {"count": 7, "shortest_Å": 2.69, "mean_Å": 2.93}, "N": {"count": 4, "shortest_Å": 2.0, "mean_Å": 2.1}}, "volume_Å³": 3.0, "moment_μB": 0.0}, "host_atoms_displaced_over_1_Å_at_the_start": {}, "rise_in_the_cell's_pressure_on_insertion_GPa": 0.33, "estimated_change_at_a_relaxed_volume_eV": {"solution_energy": 0.0, "barrier": -0.05}, "at_the_top": {"neighbours": {"Mo": {"count": 6, "shortest_Å": 2.38, "mean_Å": 2.79}, "N": {"count": 3, "shortest_Å": 1.72, "mean_Å": 1.85}}, "charge_e": 0.85, "volume_Å³": 2.7, "moment_μB": 0.0, "atoms_near": "N -1.34 -0.60 0.89; N 0.48 1.54 -0.79; N 0.42 -1.43 -1.37; Mo 1.66 0.16 -1.70; Mo -0.29 -2.44 0.42; Mo 1.44 2.29 0.68; N -2.37 0.50 -1.65; N 1.61 -2.21 1.09; N 2.89 0.78 -0.24; Mo -0.95 1.91 -2.14; Mo -2.79 -1.11 -0.38; Mo -2.05 1.50 1.70; N -0.51 2.94 1.30; Mo -1.35 -1.39 2.65; N 1.65 1.40 2.51; N 0.15 0.44 -3.32; Mo 2.05 -2.67 -1.25"}, "moving_most_across_the_top": "the guest", "at_the_end": {"neighbours": {"Mo": {"count": 8, "shortest_Å": 2.49, "mean_Å": 2.77}, "N": {"count": 4, "shortest_Å": 1.87, "mean_Å": 1.98}}, "charge_e": 0.85, "volume_Å³": 2.5, "moment_μB": 0.0}, "jump_Å": 4.4, "neighbours_left_behind": 10, "other_atoms_that_moved_over_1_Å": [], "band": [[0.0, 0.0], [0.1, 0.41], [0.5, 0.68], [1.3, 1.26], [2.1, 1.84], [2.8, 1.44], [3.2, 1.21], [3.5, 1.21], [3.9, 0.92], [4.4, 0.74]], "other_bands'_tops_eV": ["1.84", "1.89", "1.89", "1.53 (to no well)", "3.17 (unfinished)"], "moved_with_spin": false, "rise_in_the_cell's_pressure_from_start_to_top_GPa": 1.38}}, {"cell": 1, "solution_energy_eV": {"r²SCAN": -1.25, "PBEsol": -1.28, "RPBE": -0.98}, "barrier_eV": {"r²SCAN": 0.42, "PBEsol": 0.42, "RPBE": 0.38}, "top_over_the_element_eV": {"r²SCAN": -0.83, "PBEsol": -0.86, "RPBE": -0.61}, "end_over_start_eV": {"r²SCAN": 0.34, "PBEsol": 0.34, "RPBE": 0.3}, "log10_of_the_hop's_rate_per_s": {"100 °C": {"r²SCAN": 7.2, "PBEsol": 7.2, "RPBE": 7.8, "spread": 0.6}, "400 °C": {"r²SCAN": 10.0, "PBEsol": 10.0, "RPBE": 10.3, "spread": 0.3}}, "in_r²SCAN": {"start's_distance_from_the_void_Å": 1.7, "at_the_start": {"neighbours": {"Mo": {"count": 6, "shortest_Å": 2.6, "mean_Å": 2.76}, "N": {"count": 4, "shortest_Å": 1.95, "mean_Å": 2.09}}, "charge_e": 0.86, "volume_Å³": 2.9, "moment_μB": 0.0, "atoms_near": "N -1.52 1.10 -0.55; N 1.99 -0.52 -0.15; N 0.47 -0.49 1.97; N 0.24 -0.60 -2.17; Mo 1.05 -2.22 -0.85; Mo 2.02 0.75 1.60; Mo -0.68 1.09 -2.36; Mo -0.85 -2.24 1.43; Mo -2.41 1.10 1.08; N -2.35 -0.80 1.55; Mo 2.09 0.25 -2.08; N 2.20 2.21 0.20; N -0.85 -3.13 -0.37; N -1.30 1.52 2.92; Mo 1.74 -2.29 2.11; Mo -3.22 0.19 -1.56"}, "host_atoms_displaced_over_1_Å_at_the_start": {}, "rise_in_the_cell's_pressure_on_insertion_GPa": 0.42, "estimated_change_at_a_relaxed_volume_eV": {"solution_energy": 0.0, "barrier": 0.0}, "at_the_top": {"neighbours": {"Mo": {"count": 5, "shortest_Å": 2.52, "mean_Å": 2.67}, "N": {"count": 4, "shortest_Å": 1.89, "mean_Å": 2.14}}, "charge_e": 0.86, "volume_Å³": 2.9, "moment_μB": 0.0, "atoms_near": "N 1.63 0.83 -0.46; N -2.00 -0.25 0.83; N 0.47 -1.64 1.36; N -1.57 0.65 -1.55; Mo -1.31 -2.11 0.40; Mo -1.92 1.64 0.19; Mo 0.71 2.55 -0.57; N 0.70 -0.57 -2.56; Mo 2.44 -0.79 0.92; N -0.15 2.51 1.20; Mo 0.77 -2.32 -1.51; N -1.47 -2.09 -1.58; Mo 0.52 -0.80 3.18; Mo -3.10 -0.66 -1.32; Mo 2.31 0.47 -2.49; N 2.76 -1.90 -0.82; N -0.98 0.61 3.31; Mo -0.77 0.57 -3.38"}, "moving_most_across_the_top": "the guest", "at_the_end": {"neighbours": {"Mo": {"count": 8, "shortest_Å": 2.64, "mean_Å": 2.84}, "N": {"count": 3, "shortest_Å": 1.87, "mean_Å": 1.95}}, "charge_e": 0.86, "volume_Å³": 2.7, "moment_μB": 0.0}, "jump_Å": 3.16, "neighbours_left_behind": 7, "other_atoms_that_moved_over_1_Å": [], "band": [[0.0, 0.0], [0.5, 0.19], [1.1, 0.35], [1.7, 0.2], [2.2, 0.29], [2.6, 0.39], [3.2, 0.28]], "other_bands'_tops_eV": ["0.39", "0.49", "0.52", "0.52"], "moved_with_spin": false, "rise_in_the_cell's_pressure_from_start_to_top_GPa": 0.14}}, {"cell": 2, "doubts": ["Some of these results are doubtful; see the notes after them."], "solution_energy_eV": {"r²SCAN": -0.82, "PBEsol": -0.99, "RPBE": -0.64}, "barrier_eV": {"r²SCAN": 0.38, "PBEsol": 0.43, "RPBE": 0.48}, "top_over_the_element_eV": {"r²SCAN": -0.44, "PBEsol": -0.56, "RPBE": -0.16}, "end_over_start_eV": {"r²SCAN": 0.2, "PBEsol": 0.37, "RPBE": 0.34}, "log10_of_the_hop's_rate_per_s": {"100 °C": {"r²SCAN": 7.8, "PBEsol": 7.1, "RPBE": 6.4, "spread": 1.4}, "400 °C": {"r²SCAN": 10.3, "PBEsol": 10.0, "RPBE": 9.5, "spread": 0.8}}, "host_settled_by_eV": {"r²SCAN": 0.33}, "in_r²SCAN": {"start's_distance_from_the_void_Å": 0.4, "at_the_start": {"neighbours": {"Mo": {"count": 7, "shortest_Å": 2.67, "mean_Å": 2.77}, "N": {"count": 4, "shortest_Å": 1.96, "mean_Å": 2.17}}, "charge_e": 0.87, "volume_Å³": 2.9, "moment_μB": 0.0, "atoms_near": "N 1.44 -1.19 -0.58; N 1.01 -0.26 1.87; N -1.99 0.10 1.05; N -0.96 -1.40 -1.62; N -1.37 1.87 -0.90; Mo -1.35 2.00 1.14; Mo 0.77 -0.72 -2.49; Mo -2.30 -1.45 -0.18; N -0.66 -2.26 1.39; Mo -0.84 -0.48 2.60; Mo 2.68 -0.29 0.76; Mo 0.37 2.09 -1.89; Mo 0.06 -2.81 -0.47; N 0.19 2.76 2.17; Mo 1.17 -2.29 2.43; N 2.00 2.66 -1.23; N -0.30 0.83 -3.44"}, "host_atoms_displaced_over_1_Å_at_the_start": {"N": 1}, "rise_in_the_cell's_pressure_on_insertion_GPa": 0.33, "estimated_change_at_a_relaxed_volume_eV": {"solution_energy": -0.01, "barrier": 0.01}, "at_the_top": {"neighbours": {"Mo": {"count": 6, "shortest_Å": 2.38, "mean_Å": 2.74}, "N": {"count": 3, "shortest_Å": 1.81, "mean_Å": 1.94}}, "charge_e": 0.86, "volume_Å³": 2.7, "moment_μB": 0.0}, "moving_most_across_the_top": "the guest", "at_the_end": {"neighbours": {"Mo": {"count": 6, "shortest_Å": 2.59, "mean_Å": 2.72}, "N": {"count": 4, "shortest_Å": 1.9, "mean_Å": 1.94}}, "charge_e": 0.86, "volume_Å³": 2.5, "moment_μB": 0.0, "cell's_moment_μB": 0.3}, "jump_Å": 2.5, "neighbours_left_behind": 7, "other_atoms_that_moved_over_1_Å": ["N 1.4"], "band": [[0.0, 0.0], [1.3, 0.39], [2.1, 0.11], [2.6, -0.1], [2.6, -0.13], [2.5, 0.16], [2.5, 0.25]], "band's_warnings": ["neb_end_point"], "other_bands'_tops_eV": ["0.39", "0.39", "1.00 (unfinished)", "2.57 (unfinished)"], "moved_with_spin": false, "rise_in_the_cell's_pressure_from_start_to_top_GPa": -0.24}, "notes_on_the_results": {"doubts": ["The host settled by 0.3 eV around this guest, so its cell is no longer quite the one that other guests met."]}}, {"cell": 2, "solution_energy_eV": {"r²SCAN": -0.64, "PBEsol": -0.62, "RPBE": -0.36}, "barrier_eV": {"r²SCAN": 1.16, "PBEsol": 1.17, "RPBE": 0.98}, "top_over_the_element_eV": {"r²SCAN": 0.51, "PBEsol": 0.55, "RPBE": 0.62}, "end_over_start_eV": {"r²SCAN": 0.8, "PBEsol": 0.72, "RPBE": 0.6}, "log10_of_the_hop's_rate_per_s": {"100 °C": {"r²SCAN": -2.7, "PBEsol": -2.9, "RPBE": -0.4, "spread": 2.5}, "400 °C": {"r²SCAN": 4.5, "PBEsol": 4.4, "RPBE": 5.8, "spread": 1.4}}, "in_r²SCAN": {"start's_distance_from_the_void_Å": 0.9, "at_the_start": {"neighbours": {"Mo": {"count": 9, "shortest_Å": 2.61, "mean_Å": 2.91}, "N": {"count": 3, "shortest_Å": 1.97, "mean_Å": 2.0}}, "charge_e": 0.86, "volume_Å³": 2.8, "moment_μB": 0.0, "cell's_moment_μB": 0.7}, "host_atoms_displaced_over_1_Å_at_the_start": {"Mo": 1}, "rise_in_the_cell's_pressure_on_insertion_GPa": 0.65, "estimated_change_at_a_relaxed_volume_eV": {"solution_energy": -0.01, "barrier": -0.03}, "at_the_top": {"neighbours": {"Mo": {"count": 6, "shortest_Å": 2.47, "mean_Å": 2.6}, "N": {"count": 2, "shortest_Å": 1.8, "mean_Å": 1.84}}, "charge_e": 0.82, "volume_Å³": 2.6, "moment_μB": 0.0, "cell's_moment_μB": 0.0, "atoms_near": "N -1.52 0.16 0.96; N 1.37 1.04 0.75; Mo 2.28 -0.77 0.53; Mo -0.08 1.03 2.26; Mo -1.21 0.76 -2.05; Mo 0.95 -1.58 -1.77; N -0.93 -1.14 -2.34; Mo 1.91 1.74 -1.03; Mo -2.28 -1.50 -0.65; N 1.17 -2.56 -0.08; N 1.30 -1.30 2.27; N 0.16 2.34 -1.82; N -3.05 0.37 -1.47; Mo -0.69 -3.37 0.50; Mo -2.44 1.63 1.94; Mo -2.64 -1.22 2.10"}, "moving_most_across_the_top": "the guest", "at_the_end": {"neighbours": {"Mo": {"count": 8, "shortest_Å": 2.44, "mean_Å": 2.73}, "N": {"count": 4, "shortest_Å": 1.89, "mean_Å": 2.08}}, "charge_e": 0.84, "volume_Å³": 2.6, "moment_μB": 0.0, "cell's_moment_μB": 0.2}, "jump_Å": 3.76, "neighbours_left_behind": 11, "other_atoms_that_moved_over_1_Å": [], "band": [[0.0, 0.0], [0.4, 0.26], [1.1, 0.79], [1.8, 1.08], [2.4, 1.17], [2.9, 1.06], [3.5, 0.89], [3.8, 0.82]], "other_bands'_tops_eV": ["1.17", "1.94", "1.67 (unfinished)", "1.93 (unfinished)", "2.27 (unfinished)", "2.68 (unfinished)"], "moved_with_spin": false, "rise_in_the_cell's_pressure_from_start_to_top_GPa": 0.85}}, {"cell": 3, "solution_energy_eV": {"r²SCAN": -0.9, "PBEsol": -1.17, "RPBE": -0.92}, "barrier_eV": {"r²SCAN": 1.49, "PBEsol": 1.47, "RPBE": 1.23}, "top_over_the_element_eV": {"r²SCAN": 0.59, "PBEsol": 0.3, "RPBE": 0.31}, "end_over_start_eV": {"r²SCAN": 0.53, "PBEsol": 0.5, "RPBE": 0.44}, "log10_of_the_hop's_rate_per_s": {"100 °C": {"r²SCAN": -7.2, "PBEsol": -6.9, "RPBE": -3.7, "spread": 3.5}, "400 °C": {"r²SCAN": 2.0, "PBEsol": 2.2, "RPBE": 3.9, "spread": 1.9}}, "in_r²SCAN": {"start's_distance_from_the_void_Å": 0.3, "at_the_start": {"neighbours": {"Mo": {"count": 7, "shortest_Å": 2.88, "mean_Å": 3.03}, "N": {"count": 4, "shortest_Å": 2.07, "mean_Å": 2.17}}, "charge_e": 0.9, "volume_Å³": 3.3, "moment_μB": 0.0, "atoms_near": "N 1.15 0.91 -1.47; N 1.66 0.60 1.28; N -1.22 -0.01 1.84; N -0.43 -1.61 -1.49; N 2.10 -1.58 -0.51; N -1.20 2.31 0.64; Mo 2.84 0.29 -0.35; Mo 0.27 1.23 2.59; Mo -2.23 -1.71 0.90; N -2.85 -0.49 -0.69; Mo 1.01 -0.76 -2.72; N -0.30 -2.76 1.34; Mo -2.80 1.04 0.80; Mo 0.76 -3.03 -0.34; Mo 1.67 2.71 -0.62; Mo -0.18 2.07 -2.64; N -2.03 1.36 -2.43; Mo -2.13 -1.03 -2.63"}, "host_atoms_displaced_over_1_Å_at_the_start": {"Mo": 1}, "rise_in_the_cell's_pressure_on_insertion_GPa": 0.54, "estimated_change_at_a_relaxed_volume_eV": {"solution_energy": -0.01, "barrier": -0.1}, "at_the_top": {"neighbours": {"Mo": {"count": 4, "shortest_Å": 2.5, "mean_Å": 2.59}, "N": {"count": 3, "shortest_Å": 1.9, "mean_Å": 1.96}}, "charge_e": 0.86, "volume_Å³": 2.9, "moment_μB": 0.0, "atoms_near": "N -0.55 1.79 -0.35; N 0.85 -1.67 0.52; N -1.30 -0.21 1.54; Mo -1.45 -1.99 0.44; Mo 2.37 -0.63 -0.74; N -2.25 -0.42 -1.23; Mo 1.38 2.15 -0.67; Mo -2.37 1.16 0.38; N 1.05 -1.32 -2.21; N 2.71 0.98 0.54; N 2.41 0.92 -2.01; Mo -0.52 -1.58 2.88; Mo -1.14 1.32 2.93; Mo 1.08 -3.09 -1.00; Mo -0.39 3.25 1.27; N -1.01 -3.21 -1.14"}, "moving_most_across_the_top": "the guest", "at_the_end": {"neighbours": {"Mo": {"count": 8, "shortest_Å": 2.61, "mean_Å": 2.82}, "N": {"count": 5, "shortest_Å": 2.03, "mean_Å": 2.14}}, "charge_e": 0.87, "volume_Å³": 2.7, "moment_μB": 0.0}, "jump_Å": 4.74, "neighbours_left_behind": 10, "other_atoms_that_moved_over_1_Å": [], "band": [[0.0, 0.0], [0.2, 0.08], [0.4, 1.15], [0.4, 1.19], [0.4, 1.22], [1.3, 1.4], [2.6], [3.8, 1.39], [4.1, 1.46], [4.4, 1.58], [4.7, 0.67]], "other_bands'_tops_eV": ["1.79", "2.08", "2.19 (unfinished)", "2.22 (unfinished)"], "moved_with_spin": false, "rise_in_the_cell's_pressure_from_start_to_top_GPa": 1.76}}, {"cell": 3, "solution_energy_eV": {"r²SCAN": -0.62, "PBEsol": -0.65, "RPBE": -0.43}, "barrier_eV": {"r²SCAN": 0.76, "PBEsol": 0.45, "RPBE": 0.44}, "top_over_the_element_eV": {"r²SCAN": 0.14, "PBEsol": -0.2, "RPBE": 0.01}, "end_over_start_eV": {"r²SCAN": -0.3, "PBEsol": -0.52, "RPBE": -0.35}, "log10_of_the_hop's_rate_per_s": {"100 °C": {"r²SCAN": 2.6, "PBEsol": 6.8, "RPBE": 6.9, "spread": 4.3}, "400 °C": {"r²SCAN": 7.4, "PBEsol": 9.8, "RPBE": 9.8, "spread": 2.4}}, "host_settled_by_eV": {"r²SCAN": 0.25}, "in_r²SCAN": {"start's_distance_from_the_void_Å": 0.4, "at_the_start": {"neighbours": {"Mo": {"count": 8, "shortest_Å": 2.55, "mean_Å": 2.83}, "N": {"count": 4, "shortest_Å": 1.99, "mean_Å": 2.1}}, "charge_e": 0.86, "volume_Å³": 2.8, "moment_μB": 0.0, "atoms_near": "N 0.52 -1.81 0.63; N 0.80 -0.01 -1.90; N -1.79 0.93 -0.69; N 2.10 0.22 0.69; Mo 2.00 -1.29 -0.91; N -0.90 1.14 2.22; Mo -1.11 2.39 0.51; Mo 1.04 1.57 1.97; Mo -2.59 -0.89 -0.64; Mo 0.71 2.09 -1.76; N 0.80 2.74 0.28; Mo -1.01 -1.70 2.13; N -1.31 -1.74 -1.93; Mo -1.14 0.32 -2.72; Mo 2.15 -1.25 1.98; N -2.80 -0.85 1.39; Mo -0.28 -3.19 -0.71; Mo 0.51 -2.03 -2.91"}, "host_atoms_displaced_over_1_Å_at_the_start": {}, "rise_in_the_cell's_pressure_on_insertion_GPa": 0.71, "estimated_change_at_a_relaxed_volume_eV": {"solution_energy": -0.03, "barrier": -0.05}, "at_the_top": {"neighbours": {"Mo": {"count": 4, "shortest_Å": 2.46, "mean_Å": 2.61}, "N": {"count": 3, "shortest_Å": 1.84, "mean_Å": 1.87}}, "charge_e": 0.85, "volume_Å³": 2.7, "moment_μB": 0.0}, "moving_most_across_the_top": "the guest", "at_the_end": {"neighbours": {"Mo": {"count": 7, "shortest_Å": 2.46, "mean_Å": 2.78}, "N": {"count": 6, "shortest_Å": 2.01, "mean_Å": 2.12}}, "charge_e": 0.87, "volume_Å³": 2.6, "moment_μB": 0.0}, "jump_Å": 3.56, "neighbours_left_behind": 9, "other_atoms_that_moved_over_1_Å": [], "band": [[0.0, 0.0], [0.0, 0.07], [0.1, 0.03], [0.1, -0.05], [0.4, 0.05], [0.8, 0.47], [1.5, 0.71], [2.1], [2.8, 0.68], [3.3, 0.2], [3.6, -0.19]], "band's_warnings": ["neb_end_point"], "other_bands'_tops_eV": ["1.34", "1.34", "1.41", "1.59", "1.60 (unfinished)", "1.97 (unfinished)"], "moved_with_spin": false, "rise_in_the_cell's_pressure_from_start_to_top_GPa": 0.76}}], "run_times": ["a search for paths on the learned potential PET-MAD-S 1.6 (113 atoms): 3,969 s on 16 vCPUs (AMD EPYC).", "r²SCAN relaxations and elastic bands in our DFT code, for a guest in a void, 17 runs (113 atoms): 41 to 126 s each on one H100.", "searches for saddles and their ends with a learned potential, and not DFT, 7 runs (113 atoms): 51 to 136 s each on one shared H100.", "searches for lower electronic states, and single points in r²SCAN, PBEsol and RPBE, in our DFT code, 9 runs (112 to 113 atoms): 40 to 130 s each on one H100.", "a search for paths on the learned potential PET-MAD-S 1.6, 4 runs (113 atoms): 1,340 to 2,665 s each on 4 vCPUs (AMD EPYC, Intel Xeon).", "r²SCAN relaxation of an element's crystal in our DFT code (1 atoms): 8 s on 8 vCPUs (AMD EPYC).", "PBEsol relaxation of an element's crystal in our DFT code (1 atoms): 7 s on 8 vCPUs (AMD EPYC).", "RPBE relaxation of an element's crystal in our DFT code (1 atoms): 6 s on 8 vCPUs (AMD EPYC).", "searches for lower electronic states, and single points in r²SCAN, PBEsol and RPBE, in our DFT code, 2 runs (112 atoms): 28 to 36 s each on one H200."]}